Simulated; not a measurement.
{"formula": "NiTiO3", "space_group": "R-3", "property": "the optical frequencies, with the atoms that move in each", "method": {"name": "lattice dynamics at Γ, starting from the crystal as relaxed in HSEsol", "program": "our DFT code", "run_in": "HSEsol", "as_run": ["Our DFT code calculated the vibrations at Γ by perturbation theory in HSEsol, for the relaxed crystal, in its magnetic order. The force constants come from a coarser k-mesh than usual, on which soft polar vibrations come out too soft."], "in_general": "The harmonic frequencies at the zone centre of the primitive cell are calculated in the ground state's own method and magnetic order, for a metal or an insulator. They leave out the longitudinal shift, anharmonicity and the rest of the zone, so they can't show that a crystal is stable. Against 15 or more crystals' measurements, r²SCAN's and HSE06's highest frequency was typically 2 or 3% off, more if soft. Our DFT code gives the force constants, or VASP the forces on displaced atoms, from which our own scripts take them. The scripts impose the crystal's symmetry and the acoustic sum rule, and find the modes."}, "notes": ["Our DFT code calculated the vibrations at Γ by perturbation theory in HSEsol, for the relaxed crystal, in its magnetic order. The force constants come from a coarser k-mesh than usual, on which soft polar vibrations come out too soft."], "structure": {"cell": {"a": 4.981, "c": 13.615}, "sites": [["Ni", "6c", 0, 0, 0.1501], ["Ti", "6c", 0, 0, 0.3559], ["O", "18f", 0.0155, 0.7013, 0.2533]], "relaxed_in": "HSEsol", "starting_structure": "a measured one from the Crystallography Open Database"}, "values": {"lowest_optical_vibration_at_Γ_in_cm⁻¹": 202, "highest_vibration_at_Γ_without_the_longitudinal_shift_in_cm⁻¹": 735}, "notes_on_the_results": {"notes": ["Optical vibrations at Γ in cm⁻¹, each with the element that has the largest share of its kinetic energy: 202 (80% Ni), 239 (×2, 90% Ni), 245 (×2, 48% Ni), 252 (79% Ti), 293 (55% Ni), 301 (×2, 96% O), 321 (×2, 80% O), 356 (×2, 54% Ti), 386 (59% O), 402 (99% O), 442 (×2, 94% O), 480 (×2, 73% O), 492 (98% O), 515 (72% O), 557 (×2, 88% O), 630 (×2, 86% O), 712 (96% O), 735 (99% O). In a polar crystal these are the transverse frequencies.", "Each element's frequency in cm⁻¹, if one of its atoms moved in every primitive cell, all in step, with the other atoms held, as a root mean square over sites and directions: Ni 234, Ti 352 and O 479. The root mean square of all the frequencies at Γ, with the three acoustic ones as zero, is 416 cm⁻¹."]}, "run_times": {"this_calculation": ["Our DFT code, HSEsol DFPT Γ-point phonons with their ground state (20 atoms, 25 k-points, spin-polarised): 41 min on 16 vCPUs (Intel Xeon)."]}}